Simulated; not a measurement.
{"formula": "CsRb3Bi2O5", "space_group": "Cm", "property": "relaxed structure and formation energy", "method": {"name": "r²SCAN", "program": "dft", "known_error": "On oxides and halides in our tests, it missed measured formation enthalpies by 0.07 eV per atom and volumes by 1% on average. Its competing phases and elements may have used any of our builds. Put on one zero, their energies agreed within 0.13 meV per atom in nine of ten, but about one magnetic run in fifty ended in another state."}, "notes": ["A learned potential took the relaxation's first steps, and DFT finished it. No distortion of lower symmetry was looked for, except any that an order of spins or orbitals brings, so the crystal may be unstable against one.", "The values with spin–orbit coupling rest on a further run, with no atom moved. All the others leave it out. In our tests on four compounds of Pb, formation energies lay 0.12 eV per atom below measured enthalpies on average without the coupling, and 0.03 below with it.", "The hull is built from a list of measured and predicted phases of these elements, in the same method. Most of those were relaxed by a learned potential and then loosely by DFT, which in a few left the potential's cell as it was.", "Without spin–orbit coupling, which lowers free atoms of Tl, Pb, Bi and Po, the cohesive energy is too high.", "A label such as Rb1 counts that element's sites, in the structure's order.", "The formation energy is relative to bcc Cs, bcc Rb, rhombohedral Bi and O₂ molecules.", "Our list of phases has no other structure of this formula, so none was compared.", "With spin–orbit coupling a gap in r²SCAN is usually too narrow, so it needn't be nearer the real one than the gap without."], "structure": {"cell": {"a": 10.367, "b": 6.792, "c": 8.094, "beta": 98.46}, "sites": [["Cs", "2a", 0, 0, 0], ["Rb", "2a", 0.3332, 0, 0.2796], ["Rb", "2a", 0.6706, 0, 0.6408], ["Rb", "2a", 0.6771, 0, 0.1512], ["Bi", "2a", 0.0343, 0, 0.4884], ["Bi", "2a", 0.3342, 0, 0.827], ["O", "2a", 0.2371, 0, 0.5799], ["O", "4b", 0.0456, 0.2285, 0.3306], ["O", "4b", 0.2411, 0.2283, 0.9192]], "relaxed_in": "r²SCAN", "before_relaxation": {"source": "a calculated one from the Open Quantum Materials Database", "space_group": "Cm", "cell": {"a": 10.235, "b": 6.737, "c": 7.991, "beta": 97.53}, "sites": [["Cs", "2a", 0, 0, 0], ["Rb", "2a", 0.3235, 0, 0.2788], ["Rb", "2a", 0.6679, 0, 0.6409], ["Rb", "2a", 0.6726, 0, 0.1554], ["Bi", "2a", 0.019, 0, 0.4897], ["Bi", "2a", 0.3366, 0, 0.8236], ["O", "2a", 0.2247, 0, 0.5822], ["O", "4b", 0.035, 0.2325, 0.3308], ["O", "4b", 0.2489, 0.2331, 0.9281]]}}, "values": {"formation_energy_eV_per_atom": -1.44, "energy_above_hull_meV_per_atom": 32, "cohesive_energy_eV_per_atom": 3.41, "band_gap_eV": 3.28, "gap_is_direct": false, "least_direct_gap_eV": 3.29, "density_g_per_cm3": 5.23, "volume_Å3_per_atom": 25.62, "magnetic_order": "none", "formation_energy_with_spin_orbit_eV_per_atom": -1.384, "band_gap_with_spin_orbit_eV": 3.17, "least_direct_gap_with_spin_orbit_eV": 3.19, "dimensions_of_bonding": 3, "is_polar": true, "nearest_neighbours_Å": {"Bi–O": 2.02, "Rb–O": 2.76, "Cs–O": 3.07}, "neighbours": {"Cs": "6 O (2 at 3.07, 2 at 3.09 and 2 at 3.24 Å)", "Rb1": "7 O (3 at 2.76 to 2.86 and 4 at 3.32 to 3.44 Å)", "Rb2": "6 O (2 at 2.92, 2 at 3.23 and 2 at 3.51 Å)", "Rb3": "4 O (2 at 2.78 and 2 at 2.82 Å) [RbO₄ square, angles 82 to 95°]", "Bi1 and Bi2": "3 O at 2.02 to 2.12 Å [BiO₃ trigonal pyramid]", "O1": "2 Bi at 2.10 and 2.12 Å (130° apart) and 3 Rb (1 at 2.76 and 2 at 3.51 Å)", "O2": "1 Bi at 2.02 Å, 4 Rb (2 at 2.82 to 2.86 and 2 at 3.23 to 3.44 Å) and 1 Cs at 3.07 Å", "O3": "1 Bi at 2.03 Å, 3 Rb (1 at 2.78, 1 at 2.92 and 1 at 3.32 Å) and 2 Cs at 3.09 and 3.24 Å"}, "shortest_distances_of_other_pairs_Å": {"Rb–Bi": 3.66, "Cs–Rb": 3.73, "Bi–Bi": 3.83, "Rb–Rb": 3.84, "Cs–Bi": 3.92}, "lowest_mixture_of_other_formulas": [{"formula": "Rb3BiO3", "space_group": "P2_13", "share_of_atoms": 0.424, "formation_energy_eV_per_atom": -1.473, "structure_is_from": "the Materials Project"}, {"formula": "RbBiO2", "space_group": "C2/c", "share_of_atoms": 0.364, "formation_energy_eV_per_atom": -1.465, "structure_is_from": "the Materials Project"}, {"formula": "Cs3BiO3", "space_group": "P2_13", "share_of_atoms": 0.212, "formation_energy_eV_per_atom": -1.483, "structure_is_from": "the Materials Project"}], "energy_above_that_mixture_meV_per_atom": 32}, "notes_on_the_results": {"notes": ["Through its 3 O, each Bi shares a corner with 1 Bi (Bi–O–Bi 130°). That count leaves out Cs and Rb.", "No moments survive from a start with parallel spins.", "The band gap is indirect, from the zone-boundary point k = (0.5, 0.5, −0.5) to a point near k = (0.42, 0.34, −0.51). At their nearest, the two edges' k-points lie 0.15 Å⁻¹ apart. The least direct gap lies at the zone-boundary point k = (0.5, 0.5, −0.5). Here k is in the reciprocal axes of the conventional cell.", "Without spin–orbit coupling, a wide gap in r²SCAN of an oxide of Bi is typically within about 10% of the measured edge of absorption."]}, "run_times": {"relaxation_and_ground_state": ["The learned potential PET-MAD, first guess at the structure, which DFT may not use (11 atoms): 10 s on 4 vCPUs (AMD EPYC).", "r²SCAN single point, 3 runs (11 atoms): from 8 s (24 k-points) to 31 s (144 k-points) on 4 vCPUs (Intel Xeon), summing to 56 s.", "r²SCAN relaxation (11 atoms, 36 k-points, 6 steps): 28 s on 4 vCPUs (Intel Xeon).", "r²SCAN single point with band energies (11 atoms, 36 k-points, bands at 78 k-points): 13 s on 16 vCPUs (Intel Xeon).", "r²SCAN single point with band energies, 3 runs (11 atoms, 36 k-points): from 14 s (bands at 8 k-points) to 16 s (bands at 15 k-points) on 4 vCPUs (Intel Xeon), summing to 44 s.", "r²SCAN+SOC single point with band energies, 2 runs (11 atoms, 24 k-points): 11 s (bands at 11 k-points) and 12 s (with a search for the band edges over many further k-points) on 16 vCPUs (Intel Xeon).", "Together these used 19 vCPU-minutes."]}}